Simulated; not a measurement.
{"film": "amorphous In–Ge oxide (In:Ge = 5:1)", "defect": "one added H", "series": "Added H atoms in amorphous In–Ge oxide (In:Ge = 5:1), from site to site", "method": "Plane-wave PAW DFT in our DFT code, at the one k-point (¼, ¼, ¼) and at the film's own fixed lattice. r²SCAN found the structures, with the middle of a smooth cutoff at 330 eV in the searches and then at 540 eV. HSE06, DD-PBE0 and HISS are single points at those structures, at 510 eV. DD-PBE0 has 1/ε∞ = 0.26 of exact exchange, by the film's calculated ε∞, and HISS is a double range-separated hybrid. An even number of electrons was relaxed without spin, and then tested for a lower magnetic state in r²SCAN, but in the hybrids only at saddles with a narrow gap. \"HSE06, relaxed\" is no single point, but has each structure converged again in HSE06. At each charge DFT relaxed starting structures about the site, and for a full shell that stayed there a learned potential proposed more. The lowest form at the site was taken, which needn't be the lowest in the cell. Where hops were searched, it then settled, step by step, into any lower minimum that it reaches with its electrons kept, either over less than 0.2 eV or, if that minimum is no hop away, by a way no higher than its lowest hop. Values are for the settled form unless they say otherwise. H was searched throughout one sphere, of radius 3.5 Å about an O, so its forms lie at different places. At +1 it's a hydroxyl. At −1 it was searched as H⁻ on metal, and separately as a hydroxyl beside two electrons that metals trap within 4.2 Å of the H, and a level takes the lower of those in each method unless it says otherwise. That second search mostly began by drawing two metals together as the O between them made way, or by making room for a lone pair on any Sn, Sb or Ge. It had no learned potential, hops or settling, so how fast its form arises is unknown, and charge 0 wasn't started from it. A formation energy has the Fermi level at the conduction edge, counts O from ½O₂ and H from ½H₂ at rest, and has Kumagai and Oba's correction for a charge's images. A level (q/q′) is the Fermi level at which those charges tie. Levels are counted from the same method's conduction edge in the perfect cell, with its atoms at rest, so a negative one is in the gap and a positive one in the band. That edge is at Γ, from a 2×2×2 mesh. Electrons that spread over more than a quarter of the atoms are the band's, and give no value. Atoms' shares and charges, lengths and harmonic wavenumbers are r²SCAN's. A free energy adds the ideal gas and three modes for each atom that comes or goes, and no other change in the film's vibrations or edges. To see whether the glass itself had relaxed, each full shell's form was undone, with any missing O put back in the best of up to 25 holes. A form one hop away wasn't, and may include such a gain. It's the end of one of the lowest few hops, and others may end lower. A metal counts as bonded to O and to H within 2.65 and 2.45 Å for In and 2.35 and 2.1 Å for Ge. A bond to O is broken or made if it passes that by 0.15 Å on both sides. Coordinates are in Å from the O, the vacant site, the H or the middle of two H.", "film's_making": "The film is modelled by 6 cubic and periodic cells of 155 atoms, with no surface and no hydrogen of their own. They're fully oxidised (In at +3, Ge at +4), so no cation dopes them, and they have no carriers. A learned potential cooled each from a melt, at 30 K/ps from 1,900 to 700 K, at no pressure. Its cations began mixed at random, and cells so small can't show whether they would separate. 1 more of this film's cells was dropped for beginning to crystallise. r²SCAN relaxed the cells to zero pressure, though a cube keeps a shear stress, mostly of 1 to 2 GPa, and aged them: it put a vacancy (neutral, and +2) or a proton at each O, or a hydride beside each metal atom, relaxed, undid that and relaxed again, and kept forms that were over 0.04 eV lower with no O–O or metal–metal bond. A wider search can still find lower ones. A sputtered or ALD film isn't made so, and its structure may differ.", "known_errors": "A random sample of defects was repeated, across some tens of amorphous oxides of In or Sn with various other cations. At the same structures, 34 r²SCAN levels differed in VASP by 0.03 eV, and 70 formation energies by 0.05 (root mean squares; 2 and 4% of the gap). From each method's conduction edge, 136 levels lay on average 0.53 eV higher in r²SCAN than in the RPA with G₀W₀'s edge, and 0.38 higher in HSE06 (20 and 14% of G₀W₀'s gap). DD-PBE0's and HISS's differed from the RPA's by 2 and 4% of it (root mean squares), though their gaps are 19 and 23% wider. None of those was a one-electron level, or that of a hydroxyl's own search. At 16 sites in ten oxides with other cations than In, Ga and Zn, about 50% more starts were added to r²SCAN's search for a hydroxyl at −1. Fourteen kept their energy within 0.05 eV. One came out 0.09 eV higher, and one 0.74 lower, which lowers its level by about a third of r²SCAN's gap. The following tests are of the same methods in amorphous In–Ga–Zn oxides. At 34 sites r²SCAN's search was repeated with twice the effort and another seed. Of their 60 forms, 49 kept their energy within 0.05 eV. Seven came out lower, by up to 0.4 eV (about 30% of r²SCAN's gap), and four higher, by up to 0.75. Forms in five compositions were relaxed again in cells eight times as large, in r²SCAN at the lower cutoff and with no new search. Some bare vacancies then gave their electrons to the band, and fell by 0.4 to 1.5 eV (30% of r²SCAN's gap or more), so the small cell can hold forms that a film wouldn't. They were all three neutral ones whose filled level lay within 0.3 eV of the conduction edge, three of 13 from there to 0.7, and seven of nine at +1 within 0.6, but none of 13 deeper forms. With electrons kept at the defect, 39 levels moved by 0.05 eV (root mean square; 4% of that gap), and 81 formation energies by 0.06, but 20 others, in which more than five atoms move over 0.5 Å, by 0.18 (15%). Those tests were made before the hydroxyl was searched at −1. With about twice the starts its energy stayed within 0.05 eV at 17 of 24 sites, fell at six, by up to 0.3 eV (about 25% of r²SCAN's gap), and rose at one, by 0.4. A site then also starts from the whole cell's other minima, which lowered about one in eight, by a median of 0.3 eV and up to 1.2. Others may be missed by as much. In cells eight times as large, 20 forms with two electrons trapped beside one H were relaxed again too. Five of the nine whose filled level lay over r²SCAN's conduction edge or within 0.3 eV of it gave them to the band, but none of 11 deeper ones. With their electrons kept, their levels moved by 0.05 eV (root mean square; 3% of r²SCAN's gap). With the hydroxyl, 13 r²SCAN levels differed in VASP by 0.02 eV (2% of the gap), and 11 lay on average 0.57 eV over the RPA's, HSE06's 0.36 over, DD-PBE0's 0.04 under and HISS's 0.06 over (19, 12, 1 and 2% of G₀W₀'s gap). The correction for images puts its whole charge at the H, which by a model of two point charges lowers its level by about 0.02 eV.", "lab_check": "Nothing that this method gives for defects in this film has been checked against measurements. Against six measured amorphous oxides with Sn or Mg, HSE06's gaps were on average 31% too narrow, and HISS's and DD-PBE0's 12 and 15% off (root mean squares). What follows is of the same method in oxides of In, Ga and Zn alone. We found no measured thermodynamic level or formation energy of this defect in an amorphous film, so those and their trends with composition are unchecked. r²SCAN and HSE06 make H a shallow donor in crystalline ZnO, In₂O₃ and β-Ga₂O₃, as H or muonium is observed to be, while DD-PBE0 and HISS put its (+1/−1) level 0.3 eV under β-Ga₂O₃'s conduction edge. In dense amorphous InGaZnO₄ each method makes the lowest H⁺ stabler than the lowest H⁻ up to the conduction edge, in all eight cells, and in HSE06 no neutral atom was stable at any of 58 sites, as measured carriers and muons imply. A hydroxyl beside two trapped electrons, which was searched after that check, is stabler than the cell's lowest H⁺ at the edge in one of them in DD-PBE0 and HISS, and in none in r²SCAN or HSE06. With no bar set, H⁻'s filled level there (at the 50 or so sites where it stood out from the valence band) was on average 27% shallower in HSE06 than a measured state that grows with H but may be OH's, and 3 to 6% deeper in HISS and DD-PBE0. Five of hydrogen's harmonic wavenumbers in crystalline ZnO and In₂O₃ were 5.3% from measured ones in r²SCAN (root mean square, with the stretches' anharmonicity taken out), which just misses our bar of 5%. HSE06's gap of amorphous InGaZnO₄ is 21% under measured ones, and DD-PBE0's and HISS's are 8 to 9% over.", "cell": {"atoms": "In50 Ge10 O95", "side_Å": 12.67, "film's_density_g/cm³": 6.45}, "site": "cell 4, site 139, an O that was chosen at random, apart from its cell's others", "cell's_gap_eV": {"r²SCAN": 1.29, "HSE06": 2.28, "DD-PBE0": 3.07, "HISS": 3.24, "HSE06, relaxed": 2.34}, "calculated_static_permittivity_in_the_correction": 15.0, "charges": [{"charge": "+1", "starting_structures": "57, of which 14 went to another place or bonding", "hydrogen_is": "a hydroxyl", "hydrogen": [{"nearest_O_Å": 0.99, "next_O_Å": 1.69, "between_those_O_Å": 2.65, "nearest_O's_metals": "In at 2.20 Å (6 O), In at 2.26 Å (5 O), In at 2.31 Å (6 O)", "Bader_charge_e": 0.61}], "from_the_chosen_site_Å": 1.87, "film's_change": {"furthest_move": "O by 0.19 Å"}, "atoms_within_3.5_Å_xyz": "H 0.00 0.00 0.00; O 0.31 -0.93 0.14; O -0.52 1.59 0.27; Ge 1.18 2.14 0.06; In -1.70 -1.76 0.48; O -1.15 0.63 -2.46; In 0.74 -1.99 -1.80; O 1.77 1.59 -1.48; In 2.39 -0.93 1.14; O 2.12 1.30 1.30; In -1.49 1.36 2.09; O -2.93 -0.07 -0.36; O -1.71 -0.82 2.45; O -1.39 -2.28 -1.71; In -2.28 1.92 -1.25; O 1.52 -0.60 -3.05; O 2.47 -2.41 -0.38", "H's_wavenumbers_cm⁻¹": [3220, 1183, 860], "formation_energy_eV": {"r²SCAN": -1.31, "HSE06": -1.14, "DD-PBE0": -0.8, "HISS": -0.75, "HSE06, relaxed": -1.1}, "of_which_the_images'_correction_in_r²SCAN_eV": 0.1, "to_add_for_a_free_energy_eV": {"for its H, against 0.05 bar of H₂": {"250 °C": 0.57}}}, {"charge": "0", "searched_without": "any start from the hydroxyl beside trapped electrons, which with one electron may be a form too, and the lowest", "starting_structures": "2, of which 2 gave electrons to the conduction band", "no_form": "r²SCAN found none here, and the hybrids weren't tried."}, {"charge": "−1", "searched_as": "H⁻ on metal", "starting_structures": "45, of which 3 went to another place or bonding and 18 gave electrons to the conduction band", "hydrogen_is": "H on metal", "hydrogen": [{"nearest_O_Å": 2.301, "its_metals": "In at 1.80 Å (5 O), In at 1.94 Å (5 O)", "Bader_charge_e": -0.43}], "from_the_chosen_site_Å": 2.26, "film's_change": {"furthest_move": "O by 2.18 Å", "move_over_0.5_Å": "4 O", "bonds_broken": "4 In–O", "bonds_made": "3 In–O and 1 Ge–O"}, "atoms_within_3.5_Å_xyz": "H 0.00 0.00 0.00; In -1.32 1.03 0.68; In 1.25 0.26 -1.46; O -0.59 -0.81 -2.07; O 0.42 1.00 2.23; O 2.63 0.58 0.26; O -1.70 -0.75 2.03; In -1.66 -2.08 -0.92; Ge 2.11 1.15 1.82; O 0.79 2.29 -1.80; O -2.76 0.82 -0.94; O 1.39 -1.92 2.03; O 2.38 -1.58 -1.28; O -0.86 3.06 0.53; O -0.32 -3.23 0.18; In 1.82 -2.90 0.18", "H's_wavenumbers_cm⁻¹": [1653, 858, 704], "highest_filled_Kohn–Sham_level_with_over_8%_on_H,_where_near_or_over_the_valence_edge_eV": {"r²SCAN": -1.03, "HSE06": -1.85, "DD-PBE0": -2.61, "HISS": -2.66, "HSE06, relaxed": -1.94}, "formation_energy_eV": {"r²SCAN": 1.4, "HSE06": 1.13, "DD-PBE0": 0.78, "HISS": 0.61, "HSE06, relaxed": 1.11}, "of_which_the_images'_correction_in_r²SCAN_eV": 0.07, "to_add_for_a_free_energy_eV": {"for its H, against 0.05 bar of H₂": {"100 °C": 0.32}}}, {"charge": "−1", "searched_as": "a hydroxyl beside two trapped electrons", "starting_structures": "108, of which 19 went to another place or bonding, 64 gave electrons to the conduction band and 4 trapped their charge elsewhere in the film. The structure given was relaxed from a minimum of another search in this cell", "hydrogen_is": "a hydroxyl", "hydrogen": [{"nearest_O_Å": 0.982, "next_O_Å": 1.73, "between_those_O_Å": 2.67, "nearest_O's_metals": "In at 2.20 Å (5 O), Ge at 2.20 Å (4 O), In at 2.25 Å (6 O)", "Bader_charge_e": 0.61}], "trapped_electrons": {"of_the_highest_filled_level": "Ge with 4 O has 26% (and gains 0.93 e), In with 5 O has 8% (and gains 0.20 e)", "closest_of_those_metals": "Ge–In at 2.83 Å, against 3.33 in the perfect film"}, "from_the_chosen_site_Å": 3.14, "film's_change": {"furthest_move": "O by 1.77 Å", "move_over_0.5_Å": "6 O and 2 In", "bonds_broken": "7 In–O", "bonds_made": "7 In–O"}, "atoms_within_3.5_Å_xyz": "H 0.00 0.00 0.00; O -0.94 0.23 -0.14; O 1.59 0.07 0.67; Ge 0.84 0.00 2.24; O -0.04 -1.55 1.94; In -0.61 1.69 -1.83; O 0.50 0.12 -2.73; In -2.28 0.39 1.59; Ge -2.34 -0.81 -1.50; O -0.49 1.07 2.66; O -0.52 2.90 -0.10; In 1.22 -2.61 0.68; O 1.64 -2.21 -1.27; In 2.99 1.30 -0.35; O 1.51 2.47 -1.57; In -0.10 -1.92 -2.81; O -3.27 -0.96 0.05; O -2.65 1.03 -1.91", "H's_wavenumbers_cm⁻¹": [3342, 1114, 761], "trapped_electrons'_Kohn–Sham_level_eV": {"r²SCAN": -0.24, "HSE06": -0.83, "DD-PBE0": -1.57, "HISS": -1.45, "HSE06, relaxed": -1.03}, "formation_energy_eV": {"r²SCAN": 1.52, "HSE06": 1.56, "DD-PBE0": 1.23, "HISS": 1.44, "HSE06, relaxed": 1.5}, "of_which_the_images'_correction_in_r²SCAN_eV": 0.07, "relaxed_at_+1,_in_r²SCAN_at_the_lower_cutoff": {"over_the_form_given_at_+1_eV": 0.56, "film's_furthest_atom_from_its_first_place_Å": 1.23}}], "level_(+1/−1)_from_the_conduction_edge_eV": {"r²SCAN": 1.35, "HSE06": 1.14, "DD-PBE0": 0.79, "HISS": 0.68, "HSE06, relaxed": 1.1}, "that_level_with_each_form_at_−1_eV": {"searched as H⁻ on metal": {"r²SCAN": 1.35, "HSE06": 1.14, "DD-PBE0": 0.79, "HISS": 0.68, "HSE06, relaxed": 1.1}, "searched as a hydroxyl beside two trapped electrons": {"r²SCAN": 1.41, "HSE06": 1.35, "DD-PBE0": 1.02, "HISS": 1.1, "HSE06, relaxed": 1.3}}, "stable_charge_at_the_conduction_edge,_before_any_hop": {"r²SCAN": "+1", "HSE06": "+1", "DD-PBE0": "+1", "HISS": "+1", "HSE06, relaxed": "+1"}, "those_methods_agree_on_it": true, "notes": ["In the first form at −1, the film doesn't go back once the defect is undone, but in r²SCAN stays 0.09 eV over where it began.", "In the second form at −1, in r²SCAN, the highest filled level lies over the conduction edge or within 0.3 eV of it, so in a larger cell the band may take its electrons."], "note_on_the_runs": "A run of rough relaxations has up to four, with the time of all and the steps of the longest.", "run_times": ["rough r²SCAN relaxations of a search, in our DFT code, 62 runs (155 to 156 atoms): 49 to 2,488 s each on 4 vCPUs (AMD EPYC, Intel Xeon).", "relaxations with a learned potential, and not DFT, 2 runs (156 atoms): 7 s each on one shared H100.", "r²SCAN relaxation and single point, in our DFT code, 6 runs (155 to 156 atoms): 178 to 422 s each on 8 vCPUs (AMD EPYC, Intel Xeon).", "single points in HSE06, DD-PBE0, HISS, with the search for lower states, in our DFT code, 4 runs (155 to 156 atoms): 40 to 87 s each on one H100.", "HSE06 relaxation and single point, in our DFT code, 4 runs (155 to 156 atoms): 20 to 40 s each on one H100.", "r²SCAN force constants by finite differences, in our DFT code, 3 runs (156 atoms): 290 to 1,078 s each on 8 vCPUs (AMD EPYC, Intel Xeon).", "the molecule H₂ in each method, in our DFT code (2 atoms): 46 s on one H200.", "single points in r²SCAN, HSE06, DD-PBE0, HISS, with the search for lower states, in our DFT code (155 atoms): 99 s on one H100.", "single points in HSE06, with the search for lower states, in our DFT code (155 atoms): 52 s on one H100."]}